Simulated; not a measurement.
{"formula": "ReB2", "space_group": "P6_3/mmc", "property": "a first look at the mean thermal expansion and, from orthorhombic up, each axis's", "method": {"name": "quasi-harmonic phonons in a learned potential, starting from the crystal as relaxed in r²SCAN", "program": "the learned potential PET-OMat", "settings": {"potential": "PET-OMat"}, "run_in": "PET-OMat", "by_quantity": ["bulk modulus: PET-OMat, Reuss's bound at 300 K, on a structure that the potential relaxed and DFT didn't", "Grüneisen parameter: PET-OMat, quasi-harmonic to first order, on a structure that the potential relaxed and DFT didn't, at 300 K", "heat capacity: PET-OMat, quasi-harmonic to first order, at constant pressure, on a structure that the potential relaxed and DFT didn't, at 300 K", "linear thermal expansion: PET-OMat, quasi-harmonic to first order, on a structure that the potential relaxed and DFT didn't, at 300 K; a mean over directions", "mean linear thermal expansion: PET-OMat, quasi-harmonic to first order, on a structure that the potential relaxed and DFT didn't; a mean over directions"], "in_general": "The potential, not DFT, relaxes the crystal, whose phonons are calculated with it pulled and pushed. Grüneisen's relation gives the expansion, at the volume of 0 K. A potential's phonons can change erratically with strain. Which axis expands most is often wrong. The potential gives the forces and stresses. Our own scripts relax the crystal and take its compliance and force constants by finite differences, phonopy interpolates those, and the scripts sum over the modes.", "caveats": ["This first-order formula was chosen here over the full quasi-harmonic one because it matched measured expansions better, and this crystal may have been among those compared."]}, "values": {"mean_linear_thermal_expansion_at_300_K_by_a_learned_potential_in_10⁻⁶/K": 3.8, "mean_linear_thermal_expansion_from_300_to_1000_K_by_a_learned_potential_in_10⁻⁶/K": 5.4, "mean_Grüneisen_parameter_at_300_K_by_a_learned_potential": 1.36, "thermal_pressure_coefficient_at_300_K_by_a_learned_potential_in_MPa/K": 3.82, "Reuss_bulk_modulus_at_300_K_by_a_learned_potential_in_GPa": "328.8 (and 339.1 at 0 K without vibrations)", "heat_capacity_at_constant_pressure_at_300_K_by_a_learned_potential_in_J/(K·mol_of_atoms)": 15.6, "thermal_expansion_along_a_at_300_K_by_a_learned_potential_in_10⁻⁶/K": 3.9, "thermal_expansion_along_b_at_300_K_by_a_learned_potential_in_10⁻⁶/K": 3.9, "thermal_expansion_along_c_at_300_K_by_a_learned_potential_in_10⁻⁶/K": 3.7}, "structure": {"cell": {"a": 2.903, "c": 7.461}, "sites": [["Re", "2c", "1/3", "2/3", 0.25], ["B", "4f", "1/3", "2/3", 0.5481]], "relaxed_in": "r²SCAN", "starting_structure": "a measured one from the Crystallography Open Database"}, "notes_on_the_results": {"notes": ["Thermal expansion, quasi-harmonic to first order, in the learned potential PET-OMat, which learned PBE. The potential itself relaxed the crystal, to 9.17 Å³ per atom, and every value here is for that structure, which DFT didn't relax. The phonons are on a dense mesh, with the crystal pulled and pushed a little. The axes are those of its cell in P6_3/mmc, with a = 2.91 and c = 7.49 Å. The values along them are very unsure: the length of our pulls alone can part two equivalent directions by 10 × 10⁻⁶/K, as it did when hcp Zr was treated as orthorhombic. It leaves out electrons, spins, defects, melting and other changes of phase, and any anharmonicity beyond the modes' shift with strain.", "At 300 K the mean linear coefficient is 3.8 × 10⁻⁶/K: 3.9 across c and 3.7 along c. The mean coefficient is 1.2 at 100 K, 2.6 at 200 K, 4.6 at 400 K, 5.1 at 500 K, 5.6 at 700 K, 6.0 at 1000 K and 6.1 at 1300 K, and averages 5.4 from 300 to 1000 K. The modes and the stiffness are kept as at 0 K, so a real crystal's coefficient usually rises further when hot.", "At 300 K the coefficient is the mean Grüneisen parameter, 1.36, times the heat capacity, 2.80 J/(K cm³), over three times the bulk modulus, 330.9 GPa by Reuss's bound, all at the volume that zero-point motion gives at 0 K. The first two multiply to the thermal pressure coefficient, by which the pressure rises at fixed volume: 3.82 MPa/K.", "The lowest third of the modes, at 189 cm⁻¹ on average and with 98% of their kinetic energy on Re, have a Grüneisen parameter of 1.39, and add 1.9 × 10⁻⁶/K to the mean coefficient. For the middle third (572 cm⁻¹, 98% on B) those are 1.15 and 1.0, and for the highest (739 cm⁻¹, 100% on B) 1.62 and 0.9.", "If the cell were held, the thermal pressure would grow by 3.58 across c and 4.50 along c, in MPa/K. The compliances that turn that into strain, at the volume of 0 K, are S₁₁ + S₁₂ = 1.23, S₁₃ = −0.11 and S₃₃ = 1.00 per TPa.", "Zero-point motion changes the static crystal's volume by +0.69%, and warming to 300 K by a further +0.17%. That takes the bulk modulus from the static crystal's 339.1 GPa to 328.8. The heat capacity at 300 K is 15.6 J/(K·mol of atoms) at constant volume, and 15.6 at constant pressure."], "on_the_method": {"caveats": ["The phonons are on a dense mesh, with the crystal pulled and pushed a little. The axes are those of its cell in P6_3/mmc, with a = 2.91 and c = 7.49 Å. The values along them are very unsure: the length of our pulls alone can part two equivalent directions by 10 × 10⁻⁶/K, as it did when hcp Zr was treated as orthorhombic. It leaves out electrons, spins, defects, melting and other changes of phase, and any anharmonicity beyond the modes' shift with strain."]}}, "run_times": {"this_calculation": ["The learned potential PET-OMat, relaxation (6 atoms): 7 s on 4 vCPUs (AMD EPYC).", "The learned potential PET-OMat, relaxation, and quasi-harmonic phonons in supercells (6-atom unit cell): 83 s on 4 vCPUs (AMD EPYC).", "Together these used 6.0 vCPU-minutes."]}}